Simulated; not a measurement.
{"formula": "AgZn3Al3", "space_group": "P6_3/m", "property": "relaxed structure and formation energy", "method": {"name": "r²SCAN", "program": "dft", "known_error": "On alloys and other crystals with few anions or none in our tests, it missed measured formation enthalpies by 0.05 eV per atom and volumes by 1.5% on average. Its competing phases and elements may have used any of our builds. Put on one zero, their energies agreed within 0.13 meV per atom in nine of ten, but about one magnetic run in fifty ended in another state."}, "notes": ["A learned potential took the relaxation's first steps, and DFT finished it. No distortion of lower symmetry was looked for, except any that an order of spins or orbitals brings, so the crystal may be unstable against one.", "The hull is built from a list of measured and predicted phases of these elements, in the same method. Most of those were relaxed by a learned potential and then loosely by DFT, which in a few left the potential's cell as it was.", "In our tests the cohesive energies of 22 transition metals missed by 0.4 eV per atom on average, and a compound carries its elements' errors in proportion.", "The states at the Fermi level are averaged over about 0.1 eV.", "The formation energy is relative to fcc Ag, hcp Zn and fcc Al.", "Our list of phases has no other structure of this formula, so none was compared."], "caution": "Some of these results are doubtful; see the notes after them.", "values": {"formation_energy_eV_per_atom": 0.055, "energy_above_hull_meV_per_atom": 77, "cohesive_energy_eV_per_atom": 2.53, "band_gap_eV": 0.0, "states_at_fermi_level_per_eV_per_atom": 0.37, "unenhanced_sommerfeld_coefficient_mJ_per_K2_per_mol_of_atoms": 0.88, "density_g_per_cm3": 5.86, "volume_Å3_per_atom": 15.59, "magnetic_order": "none", "dimensions_of_bonding": 3, "is_polar": false, "nearest_neighbours_Å": {"Zn–Zn": 2.72, "Ag–Al": 2.74}, "neighbours": {"Ag": "3 Al at 2.74 Å and 9 Zn (3 at 2.78 and 6 at 2.85 Å) [anticuboctahedron]", "Zn": "4 Zn (2 at 2.72 and 2 at 2.88 Å), 5 Al (2 at 2.75, 1 at 2.76 and 2 at 2.85 Å) and 3 Ag (1 at 2.78 and 2 at 2.85 Å) [anticuboctahedron]", "Al": "1 Ag at 2.74 Å, 5 Zn (2 at 2.75, 1 at 2.76 and 2 at 2.85 Å) and 6 Al (2 at 2.79 and 4 at 2.87 Å) [anticuboctahedron]"}, "lowest_mixture_of_other_formulas": [{"formula": "Al", "share_of_atoms": 0.429}, {"formula": "AgZn2", "space_group": "Fd-3m", "share_of_atoms": 0.286, "formation_energy_eV_per_atom": -0.048, "structure_is_by_analogy": true}, {"formula": "AgZn5", "space_group": "P-62m", "share_of_atoms": 0.286, "formation_energy_eV_per_atom": -0.032, "structure_is_from": "OQMD"}], "energy_above_that_mixture_meV_per_atom": 77}, "structure": {"cell": {"a": 7.285, "c": 4.749}, "sites": [["Ag", "2c", "1/3", "2/3", 0.25], ["Zn", "6h", 0.4775, 0.0988, 0.25], ["Al", "6h", 0.0488, 0.8077, 0.25]], "relaxed_in": "r²SCAN", "before_relaxation": {"source": "a calculated one from the Alexandria database", "space_group": "P6_3/m", "cell": {"a": 7.355, "c": 4.859}, "sites": [["Ag", "2c", "1/3", "2/3", 0.25], ["Zn", "6h", 0.4761, 0.0975, 0.25], ["Al", "6h", 0.0498, 0.812, 0.25]]}}, "notes_on_the_results": {"notes": ["In a separate calculation of its elastic constants at 0 K, a strain lowered the structure's energy, so it came out mechanically unstable. These values are for it undistorted.", "No lower state came from starting with parallel spins."]}, "run_times": {"relaxation_and_ground_state": ["The learned potential PET-MAD, first guess at the structure, which DFT may not use (14 atoms): 10 s on 4 vCPUs (AMD EPYC).", "r²SCAN single point, 4 runs (14 atoms): from 8 s (200 k-points, light settings) to 16 s (200 k-points, spin-polarised, light settings) on 4 vCPUs, summing to 54 s.", "r²SCAN single point (14 atoms, 539 k-points): 6 s on 16 vCPUs (AMD EPYC).", "r²SCAN relaxation, 2 runs (14 atoms): 11 s (539 k-points, 8 steps) and 15 s (200 k-points, 12 steps) on 16 vCPUs (AMD EPYC).", "r²SCAN single point with band energies (14 atoms, 324 k-points, bands at 136 k-points): 9 s on 16 vCPUs (AMD EPYC).", "Together these used 15 vCPU-minutes."]}}